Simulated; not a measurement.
{"formula": "La6Rh4Pd", "space_group": "I-42m", "property": "optical response and colour of a metal", "method": {"name": "r²SCAN", "program": "dft", "known_error": "In our tests on 21 metals, its reflectance near 633 nm missed the measured one by 4 percentage points in the median, but by 19 to 28 in copper, TiN and AuAl₂, and in an earlier test by 38 in VN."}, "notes": ["The spectrum is that of independent particles, without local fields or spin–orbit coupling. The free electrons' damping isn't calculated, but taken as 0.1 eV. The transitions between bands are smeared by 0.1 eV, and their lifetimes, which would smooth peaks and dips, are left out.", "A reflectance is a flat surface's at normal incidence, and the colour is that of its mirror reflection in daylight. They and ε are means over polarisations. The film is free-standing and has that mean ε, and the sunlight is AM1.5G. The sphere is far smaller than the wavelength, and a value for a range is a mean over photon energy. The dip is the lowest clear local minimum from 390 to 750 nm, and its place is only rough.", "r²SCAN misplaces the f levels of La, so the transitions from or to them are unreliable.", "The lowest plasmon is taken as the first energy at which ε₁ rises through zero with an ε₂ under 2, or under 5 if that zero is sharp. The strongest peak of energy loss can lie far higher. Over 8 eV ε₁ often grazes zero, so the plasmon can be many eV wide, and another zero could have counted. Its energy hasn't been tested against measurement."], "values": {"unscreened_plasma_energy_of_free_electrons_eV": 2.92, "least_unscreened_plasma_energy_over_polarisations_eV": 2.55, "polarisation_of_plasmon_and_onset": "across c", "lowest_plasmon_eV": 10.75, "interband_onset_eV": null, "reflectance_percent": {"450 nm": 51, "550 nm": 53, "633 nm": 53, "650 nm": 53}, "permittivity_at_633_nm": {"ε1": 2.1, "ε2": 21}, "dip_in_reflectance": {"wavelength_nm": 440, "reflectance_percent": 51}, "interband_ε2": {"0.5 eV": 57, "0.75 eV": 41, "1 eV": 26, "1.25 eV": 26, "1.5 eV": 25, "2 eV": 21, "3 eV": 17, "5 eV": 7.7}, "colour_CIELAB": {"L*": 78, "a*": 0, "b*": 1, "C*": 1}, "sunlight_absorbed_by_an_opaque_piece_percent": 44, "daylight_through_a_10_nm_film_percent": 23, "width_of_hyperbolic_range_eV": 0.0, "absorption_of_a_small_sphere_in_water_um2_per_um3": {"400 to 700 nm": 13, "700 to 1350 nm": 5.5}, "mean_interband_ε2_from_800_to_2500_nm": 32}, "structure": {"cell": {"a": 5.818, "c": 16.627}, "sites": [["La", "4c", 0, 0.5, 0], ["La", "8i", 0.2334, 0.2334, 0.3225], ["Rh", "8i", 0.225, 0.225, 0.1405], ["Pd", "2a", 0, 0, 0]], "relaxed_in": "r²SCAN", "starting_structure": "a calculated one from the Alexandria database"}, "ground_state": {"method": "r²SCAN", "program": "dft", "energy_above_hull_meV_per_atom": 88, "magnetic_order": "none"}, "notes_on_the_results": {"notes": ["The free electrons' plasma energy is 2.92 eV (3.1 across c and 2.5 along c). The plasmon is given for light polarised across c, where the crystal conducts best. That polarisation's ε₁ first rises through zero at 0.90 eV, but with an ε₂ of 34 that is too damped to count as a plasmon. The lowest zero that is sharp, or has little loss, is the plasmon at 10.75 eV.", "For light polarised across c, the ε₂ of the transitions between bands is already over 1 at 0.3 eV, the lowest energy that is looked at, so no onset is given. A clear window, in which it stays under 1 just above the plasmon, is looked for only where the plasmon lies under 5 eV.", "At 633 nm, by axis, ε is −1.1 + 24i across c and 8.4 + 15i along c. Depending on the polarisation, it reflects 58% across c and 44% along c, a contrast of 14 points.", "The absorption of a small sphere of it in water has no strong, clear peak between 0.5 and 5 eV, but rises to 68 μm² per μm³ by 5 eV. The sphere's plasmon needs ε₁ near −3.5 and a small ε₂.", "From 1.89 eV to 2.93 eV, ε₁ is negative for one polarisation and positive for another, and that is the widest of several such stretches. But to count as hyperbolic it has to be larger in size than ε₂ in both, and no such range is 0.05 eV wide. Within that stretch it comes nearest at 2.40 eV, where ε is −1.4 + 18i across c and 6.6 + 19i along c."]}, "run_times": {"this_property": ["r²SCAN single point with independent-particle optics (11 atoms, 243 k-points, 253 bands, k·p interpolation between the k-points): 6.3 min on 4 vCPUs (Intel Xeon)."]}}